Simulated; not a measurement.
{"step": "(CH3)2NNH2* → N(CH3)2* + NH2*", "covered_by": "CO*, 10 in the cell, or 9.9 a nm²", "face": "Rh(111)", "about": "Part of a network of reactions for the thermal atomic layer deposition of Rh on itself. The slab was cut from the crystal at rev-vdW-DF2's lattice (a = 3.811 Å), and is 6.6 Å thick, with its lowest 50% of atoms held. In rev-vdW-DF2's tests of this slab with Cl, CO and an adatom, a finer k-mesh than the energies' moved an energy of adsorption by up to 0.01 eV (0.6%), a wider cell (where the site was the same) by 0.04 eV (2.1%), and more held layers by 0.06 eV (3.0%), where the percentages are of those energies' mean size. The clean slab has no moment in rev-vdW-DF2, but r²SCAN+rVV10 has a magnetic state that is 3 meV an atom lower, which isn't used.", "method": "Plane-wave PAW DFT in our DFT code. rev-vdW-DF2 made the structures and vibrations, from starts that learned potentials proposed, and r²SCAN+rVV10, optB88-vdW and RPBE are single points on those structures. optB88-vdW is close kin to rev-vdW-DF2, so their agreement shows little. RPBE has no dispersion, so it binds large fragments too weakly, to the slab and to each other. A star marks what is adsorbed. Energies are electronic, with no zero-point energy unless they say so. PET-MAD ran with D3 dispersion. The slab is Rh64, with its lowest 32 atoms held, in a cell of 1.01 nm² by 25 Å, with a dipole correction. Its k-mesh is 2×2 shifted for structures and 3×3 shifted for energies, which are extrapolated from a Gaussian smearing of 0.2 eV. Each energy had a search for lower electronic states. rev-vdW-DF2's also tested for a magnet, and the other methods have spin only where it found one. In a bond or a structure the slab's atoms are marked (s) and the layer's (l), and z is from the slab's highest atom under the layer alone. Atoms count as bonded within 1.22 times the sum of their covalent radii plus 0.1 Å, and hollows of different stacking aren't told apart. Wavenumbers are with the slab held still, so by the reduced mass the stretch of a bond to one of its atoms is too low, by up to about half where that atom is much the lighter. The layer is held still too, so the stretch of a heavy atom's bond to one of its light atoms can be several times too low. The layer's copies are spectators, and whatever the equation names is added to them. Every structure has that same count, which stay whole on the slab but are arranged anew, and its energy is taken against the layer alone, as its own search arranged it, which needn't be the lowest way. What is added can squeeze the spectators into the rest of a small cell, which can cost more than on a wide face at this coverage. Only a metal atom that is added, bare or in a complex, may bond to spectators, and not if one of its ligands is their like. Any other bond to one counts as another species, and so as another step. Whether such a layer would form, or last at a process's temperature, isn't tested here. Each reactant and product is at its lowest found, in a cell of its own with the whole layer.", "the_layer_alone_in_rev-vdW-DF2": {"copies_by_their_bonds": {"C to 3 Rh": 6, "C to 2 Rh": 2, "C to 1 Rh": 2}}, "search": "The learned potential PET-MAD began 18 scans and 40 guesses with the bonds half made, tried tops in 64 further arrangements of the spectators, and refined the lowest. DFT tried 2 of its lowest paths, and a lower one may exist. Moves between sites, of the spectators too, are taken to be faster than the step.", "known_errors": ["Against 15 barriers of small molecules on Ru, Rh, Ir and NiAl, derived from measurements (three are those of functionals that match molecular beams, one of them RPBE), the mean absolute error was 0.41 eV (46% of the mean size) in rev-vdW-DF2, 0.50 (55%) in r²SCAN+rVV10, 0.35 (39%) in optB88-vdW and 0.16 (18%) in RPBE. On average rev-vdW-DF2 put the 7 from the gas 0.56 eV (77%) too low, the 5 splittings on the surface 0.29 eV (31%) too low and the 3 recombinations 0.28 eV (22%) too high. In rev-vdW-DF2, 29 differences between them of over 0.2 eV (0.87 on average) were 58% off, and 86% had the right sign. So rev-vdW-DF2 missed our pass mark (0.2 eV and 25%, with differences under 50% off and 85% right in sign). RPBE met it. Trends between faces are barely tested. No measured case had a halogen, a precursor or a large ligand, or was on Mo or a silicide.", "That check is of clean faces. Among spectators only two values were checked, water's binding among O on Ru and CO's barrier to burning among O on Rh (with 0.44 of a layer, against the measured 0.5), and the mean absolute error was 0.18 eV (20% of the mean size) in rev-vdW-DF2, 0.33 (37%) in r²SCAN+rVV10, 0.18 (21%) in optB88-vdW and 0.27 (30%) in RPBE. These are too few for a pass.", "A lower arrangement may exist. A fragment that is no step's reactant has seldom had such a start.", "Of 161 random states and tops on covered faces, a search twice as long from another seed found one lower by over 0.1 eV for 29 (18%), by 1.12 eV at most, and only a higher one for 25. It found one for 1 of the 2 that had none.", "In 14 random cases with no spin in the narrower cells, VASP's r²SCAN+rVV10 gave the saddles' heights over their two ends within 0.008 eV of this program's on average (1.0% of their mean size), and 0.04 eV at worst."], "outcome": "The top is a saddle that was converged on DFT's forces, with a negative curvature along its mode. DFT relaxations from its two sides gave the structures before and after it. Those could stop at 0.05 eV/Å, so either may be a shelf and no true minimum. The saddle's mode hardly changes the reacting N–N distance, so it's mainly another motion, such as a turn, a slide or an approach to the slab.", "top_above_the_reactants_eV": {"covered": {"rev-vdW-DF2": 1.7, "r²SCAN+rVV10": 1.87, "optB88-vdW": 1.58, "RPBE": 1.5, "range": "0.37 eV, 22% of their mean size (0.29 eV without RPBE)"}, "clean": {"rev-vdW-DF2": 0.38, "r²SCAN+rVV10": 0.48, "optB88-vdW": 0.33, "RPBE": 0.33}}, "top_above_the_free_molecule_eV": {"covered": {"rev-vdW-DF2": -0.05, "r²SCAN+rVV10": -0.27, "optB88-vdW": -0.09, "RPBE": 2.21, "range": "2.48 eV, 379% of their mean size (0.22 eV without RPBE)", "signs": "differ, but only by RPBE's"}, "clean": {"rev-vdW-DF2": -1.32, "r²SCAN+rVV10": -1.5, "optB88-vdW": -1.4, "RPBE": -0.03}}, "rise_of_the_top_from_the_clean_face_eV": {"rev-vdW-DF2": 1.27, "r²SCAN+rVV10": 1.23, "optB88-vdW": 1.31, "RPBE": 2.24, "range": "1.01 eV, 67% of their mean size (0.08 eV without RPBE)", "signs": "agree"}, "rates": {"about": "By transition-state theory, at kT/h over the highest in free energy of the top and the two sides, with no tunnelling, diffusion or count of equivalent paths. Where two fragments meet, a constant is per site, and is to be multiplied by both coverages. The adsorbate's atoms vibrate harmonically on a rigid slab, with imaginary modes and those under 50 cm⁻¹ raised to that, which understates the entropy of what is loosely bound. They leave out the layer's own vibrations and the entropy of its arrangements. The products apart have no energy here, so no rise to them is counted.", "°C": [200, 300, 400], "forward": {"rev-vdW-DF2_zero_point_change_to_the_top_eV": -0.18, "rev-vdW-DF2_prefactor_over_the_top_at_300_°C_per_s": "4.3e+13", "log10_rate_constant_per_s": {"rev-vdW-DF2": [-2.7, 0.3, 2.4], "r²SCAN+rVV10": [-4.5, -1.2, 1.1], "optB88-vdW": [-1.4, 1.4, 3.3], "RPBE": [-0.6, 2.0, 3.9], "range": [3.9, 3.2, 2.8], "range_without_RPBE": [3.1, 2.6, 2.2]}}, "from_the_gas": {"about": "Of an ideal gas that is trapped at every collision, and then either leaves or takes this step, on 15 sites a nm². It assumes a free way to where the path begins, which may be a ready hole in the layer, so the real chance may be orders of magnitude lower.", "collisions_per_site_and_s_at_10_Pa": [10000.0, 9500.0, 8700.0], "log10_chance_per_collision_if_the_way_in_is_free": {"rev-vdW-DF2": [-4.7, -4.7, -4.6], "r²SCAN+rVV10": [-2.3, -2.7, -3.0], "optB88-vdW": [-4.3, -4.4, -4.4], "RPBE": [-28.8, -24.6, -21.6], "range": [26.5, 21.9, 18.6], "range_without_RPBE": [2.4, 2.0, 1.6]}}}, "in_rev-vdW-DF2": {"apart": {"(CH3)2NNH2*": "N to 1 Rh (×2)", "NH2*": "N to 2 Rh"}, "along_the_path": {"before": {"eV_against_the_top_on_the_structures_mesh": -1.75, "parting_N5–N10_Å": 1.48, "bonded": "N to 1 Rh (×2)"}, "top": {"eV_against_the_top_on_the_structures_mesh": 0.0, "parting_N5–N10_Å": 2.67, "bonded": "N to 1 Rh (×2)"}, "after": {"eV_against_the_top_on_the_structures_mesh": -0.6, "parting_N5–N10_Å": 2.64, "bonded": "N to 1 Rh; N to 2 Rh"}}, "at_the_top": {"bonds_to_the_slab_Å": {"N5–Rh(s)": [1.9], "N10–Rh(s)": [1.93]}, "own_bonds_Å": {"C1–N5": 1.44, "N5–C6": 1.44}, "bader_charge_e": 0.12, "bader_charges_e": {"C1": 0.33, "N5": -0.81, "C6": 0.33, "N10": -0.93}, "work_function_eV": {"the_layer_alone": 7.07, "with_it": 6.08}, "moment_of_the_cell_μB": 0.81, "wavenumbers_cm-1": "147i 93 186 200 211 218 229 256 283 353 438 524 538 590 837 909 953 1002 1021 1141 1187 1351 1373 1379 1392 1408 1421 1496 2899 2910 2951 2958 3133 3136 3314 3438", "to_the_nearest_spectators_Å": ["H11–O(l) 2.01", "H12–O(l) 2.04", "H4–O(l) 2.26"], "structure_Å": "C1 0.00 0.00 3.27; H2 0.91 -0.07 3.89; H3 -0.87 0.08 3.95; H4 0.05 0.90 2.66; N5 -0.15 -1.19 2.47; C6 0.02 -2.39 3.25; H7 -0.86 -2.51 3.91; H8 0.10 -3.28 2.63; H9 0.92 -2.30 3.89; N10 2.42 -1.17 1.74; H11 2.54 -0.32 2.29; H12 2.59 -2.02 2.29; Rh(s) 0.02 -1.18 0.58; Rh(s) 2.59 -1.17 -0.18; O(l) 2.53 1.69 2.44; O(l) 2.56 -4.05 2.49; O(l) -1.25 2.75 2.56"}}, "notes": ["In RPBE the reactant lies above the free molecule at this structure, so barriers and rates from that state mean little there."], "doubts": ["The barrier to getting through the layer from the gas has no estimate here, and may be what limits this step.", "Some of these results are doubtful; see the notes after them."], "notes_on_the_results": {"doubts": ["The top, with the layer, moves an atom of the slab by about 0.84 Å, so it doesn't simply lie on the face as that was cut.", "The top has a moment, but r²SCAN+rVV10 would make the whole slab a magnet. So that method ran without spin, and its energy includes rev-vdW-DF2's change with spin, of -0.03 eV."]}, "run_times": ["a search for a fragment's layers with the learned potential PET-MAD (104 atoms): 1,546 s on 16 vCPUs (AMD EPYC).", "anneals by molecular dynamics, and relaxations with a learned potential, and not DFT (84 atoms): 80 s on one shared H100.", "relaxations with a learned potential, and not DFT (84 atoms): 2 s on one shared H100.", "rev-vdW-DF2 relaxation of a slab in our DFT code, 5 runs (84 atoms): 51 to 101 s each on 16 vCPUs (AMD EPYC).", "rev-vdW-DF2 single point on a slab in our DFT code, with a search for lower electronic states, 4 runs (84 to 96 atoms): 62 to 679 s each on 16 vCPUs (AMD EPYC, Intel Xeon).", "a search for a fragment's poses with the learned potential PET-MAD (76 atoms): 372 s on 16 vCPUs (AMD EPYC).", "a search for a step's saddles with the learned potential PET-MAD, 2 runs (76 to 96 atoms): 1,778 to 2,417 s each on 16 vCPUs (AMD EPYC).", "a search for a fragment's poses among spectators with the learned potential PET-MAD (96 atoms): 359 s on 16 vCPUs (Intel Xeon).", "rev-vdW-DF2 search for a saddle and its ends in our DFT code, with the learned potential PET-MAD choosing the steps (96 atoms): 831 s on 16 vCPUs (AMD EPYC).", "r²SCAN+rVV10 single point on a slab in our DFT code, with a search for lower electronic states, 2 runs (84 to 96 atoms): 171 to 261 s each on 16 vCPUs (AMD EPYC, Intel Xeon).", "optB88-vdW single point on a slab in our DFT code, with a search for lower electronic states, 2 runs (84 to 96 atoms): 48 to 248 s each on 16 vCPUs (AMD EPYC).", "RPBE single point on a slab in our DFT code, with a search for lower electronic states, 2 runs (84 to 96 atoms): 43 to 233 s each on 16 vCPUs (AMD EPYC).", "rev-vdW-DF2 force constants of an adsorbate by finite differences in our DFT code, 2 runs (96 atoms): 519 to 612 s each on 16 vCPUs (AMD EPYC)."]}